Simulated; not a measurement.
{"formula": "FeGe2", "space_group": "I4/mcm", "property": "altermagnetism and spin splitting", "method": {"name": "r²SCAN", "program": "dft", "known_error": "Its classing of a given order agreed with a second analysis for all 137 antiferromagnets in our tests, so it is as sure as the calculated order and structure."}, "notes": ["The remaining notes are on the crystal's structure and ground state.", "r²SCAN puts the magnetic metals Cr, Fe and Co too low in energy beside many of their compounds, so one that has been made can seem unstable, most of all where that element is among its competing phases.", "r²SCAN can give a metal moments that are too large, or that the real one lacks, and can choose the wrong order."], "structure": {"cell": {"a": 5.911, "c": 4.918}, "sites": [["Fe", "4a", 0, 0, 0.25], ["Ge", "8h", 0.1547, 0.6547, 0]], "relaxed_in": "r²SCAN", "starting_structure": "a calculated one from the Materials Project"}, "values": {"is_altermagnet": false, "largest_spin_moment_within_a_sphere_μB": 2.08}, "measured": ["Measured: ordered moment 1 μB (for Fe, 4.2 K, approximate).", "Measured: ordered moment 1.2 μB (tetragonal Al2Cu type, for Fe)."], "ground_state": {"method": "r²SCAN", "program": "dft", "energy_above_hull_meV_per_atom": 130, "magnetic_order": "antiferromagnetic"}, "notes_on_the_results": {"notes": ["In the calculated order, spins are parallel out to 2.46 Å, and opposed in all of the Fe–Fe pairs at 4.18 Å and in all at 4.85 Å. The real crystal's pattern can be another.", "It isn't an altermagnet, since a translation takes one spin's atoms to the other's, which makes the two spins' bands the same at every k-point. None of the orders that were searched is one."]}}